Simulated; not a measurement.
{"series": "H₂ splitting across the bonds of organosilicate glass (SiCOH) with two methyl groups to three Si", "what_changes": "the bond", "about": "These values are gathered from the members' own records, and the series may have further members that aren't given here. A pair of members is compared in the methods that have both. The methods disagree on it if two put it in opposite orders, each by more than any stated margin, and it's otherwise too close to tell if one is within that margin. Signs are counted likewise. A percentage is null where the mean size is within the margin. Agreement between methods doesn't show that they're right.", "quantities": [{"quantity": "the lowest top over the free gas, in eV", "methods_and_checks": ["Plane-wave PAW DFT in VASP 6.6.1, at Γ, in periodic amorphous cells with no surface, which a learned potential quenched or annealed and DFT relaxed. The learned potential PET-MAD searched the bonds, and r²SCAN+rVV10 repeated a few. The other methods are single points at its structures. A molecule H–Y splits across a bond M–X, to give M–Y and X–H. It reacts, with no second one to help it, and energies have no zero-point term. A top is a path's highest saddle, and its barrier counts from the lowest minimum found before it, inside the film. A lowest value is among the few bonds that DFT repeated, and a typical one is a mean over about three near the potential's median. Energies over the free gas include the strain of making room in a cell of fixed volume, which a surface would spare, and which can outweigh the bonds' own energies in a dense film or for a large molecule. At a metal, Y usually ends among several cations, of which M is only one and needn't be the nearest, so a film's different bonds can give much the same products. In a silicate X may have no second Si, so that the reaction there cuts no bridge between two Si. These reactions missed our thin check against measurements: the lowest energies of reaction were about 1.1 eV (530%) too low, the measured ones lay between our lowest and typical ones, and one of three orders was wrong. In small molecules all four functionals put such tops about 0.2 eV (15%) under CCSD(T)'s, so their agreement doesn't bound the error. A typical value is also unsure by about 0.2 eV (11 to 27%), from the choice of bonds. In films with a metal, a harder search moved values by up to 0.4 eV (about half their size), and a large molecule's typical ones by far more."], "members": [{"member": "Si–CH₃", "r²SCAN+rVV10": 2.8, "r²SCAN": 2.91, "rev-vdW-DF2": 2.8, "PBE0-D3(BJ)": 2.83}, {"member": "Si–O", "r²SCAN+rVV10": 2.42, "r²SCAN": 2.5, "rev-vdW-DF2": 2.35, "PBE0-D3(BJ)": 2.36}], "agreement": {"margin": 0.1, "all methods": {"on_each_member's_sign": {"agree": 2, "disagree": 0}, "on_each_pair's_order": {"agree": 1, "disagree": 0}}, "r²SCAN against r²SCAN+rVV10": {"on_each_member's_sign": {"agree": 2, "disagree": 0}, "on_each_pair's_order": {"agree": 1, "disagree": 0}, "mean_difference": 0.095, "mean_absolute_difference_as_percent_of_the_mean_size": 3.6, "mean_absolute_difference_in_changes_between_members_as_percent_of_their_mean_size": 7.9}, "rev-vdW-DF2 against r²SCAN+rVV10": {"on_each_member's_sign": {"agree": 2, "disagree": 0}, "on_each_pair's_order": {"agree": 1, "disagree": 0}, "mean_difference": -0.035, "mean_absolute_difference_as_percent_of_the_mean_size": 1.3, "mean_absolute_difference_in_changes_between_members_as_percent_of_their_mean_size": 18.4}, "PBE0-D3(BJ) against r²SCAN+rVV10": {"on_each_member's_sign": {"agree": 2, "disagree": 0}, "on_each_pair's_order": {"agree": 1, "disagree": 0}, "mean_difference": -0.015, "mean_absolute_difference_as_percent_of_the_mean_size": 1.7, "mean_absolute_difference_in_changes_between_members_as_percent_of_their_mean_size": 23.7}}}, {"quantity": "the barrier at the bond with the lowest top, in eV", "methods_and_checks": ["Plane-wave PAW DFT in VASP 6.6.1, at Γ, in periodic amorphous cells with no surface, which a learned potential quenched or annealed and DFT relaxed. The learned potential PET-MAD searched the bonds, and r²SCAN+rVV10 repeated a few. The other methods are single points at its structures. A molecule H–Y splits across a bond M–X, to give M–Y and X–H. It reacts, with no second one to help it, and energies have no zero-point term. A top is a path's highest saddle, and its barrier counts from the lowest minimum found before it, inside the film. A lowest value is among the few bonds that DFT repeated, and a typical one is a mean over about three near the potential's median. Energies over the free gas include the strain of making room in a cell of fixed volume, which a surface would spare, and which can outweigh the bonds' own energies in a dense film or for a large molecule. At a metal, Y usually ends among several cations, of which M is only one and needn't be the nearest, so a film's different bonds can give much the same products. In a silicate X may have no second Si, so that the reaction there cuts no bridge between two Si. These reactions missed our thin check against measurements: the lowest energies of reaction were about 1.1 eV (530%) too low, the measured ones lay between our lowest and typical ones, and one of three orders was wrong. In small molecules all four functionals put such tops about 0.2 eV (15%) under CCSD(T)'s, so their agreement doesn't bound the error. A typical value is also unsure by about 0.2 eV (11 to 27%), from the choice of bonds. In films with a metal, a harder search moved values by up to 0.4 eV (about half their size), and a large molecule's typical ones by far more."], "members": [{"member": "Si–CH₃", "r²SCAN+rVV10": 2.84, "r²SCAN": 2.87, "rev-vdW-DF2": 2.81, "PBE0-D3(BJ)": 2.88}, {"member": "Si–O", "r²SCAN+rVV10": 2.36, "r²SCAN": 2.37, "rev-vdW-DF2": 2.28, "PBE0-D3(BJ)": 2.33}], "agreement": {"margin": 0.1, "all methods": {"on_each_member's_sign": {"agree": 2, "disagree": 0}, "on_each_pair's_order": {"agree": 1, "disagree": 0}}, "r²SCAN against r²SCAN+rVV10": {"on_each_member's_sign": {"agree": 2, "disagree": 0}, "on_each_pair's_order": {"agree": 1, "disagree": 0}, "mean_difference": 0.02, "mean_absolute_difference_as_percent_of_the_mean_size": 0.8, "mean_absolute_difference_in_changes_between_members_as_percent_of_their_mean_size": 4.2}, "rev-vdW-DF2 against r²SCAN+rVV10": {"on_each_member's_sign": {"agree": 2, "disagree": 0}, "on_each_pair's_order": {"agree": 1, "disagree": 0}, "mean_difference": -0.055, "mean_absolute_difference_as_percent_of_the_mean_size": 2.1, "mean_absolute_difference_in_changes_between_members_as_percent_of_their_mean_size": 10.4}, "PBE0-D3(BJ) against r²SCAN+rVV10": {"on_each_member's_sign": {"agree": 2, "disagree": 0}, "on_each_pair's_order": {"agree": 1, "disagree": 0}, "mean_difference": 0.005, "mean_absolute_difference_as_percent_of_the_mean_size": 1.3, "mean_absolute_difference_in_changes_between_members_as_percent_of_their_mean_size": 14.6}}}, {"quantity": "the lowest energy of reaction, in eV", "methods_and_checks": ["Plane-wave PAW DFT in VASP 6.6.1, at Γ, in periodic amorphous cells with no surface, which a learned potential quenched or annealed and DFT relaxed. The learned potential PET-MAD searched the bonds, and r²SCAN+rVV10 repeated a few. The other methods are single points at its structures. A molecule H–Y splits across a bond M–X, to give M–Y and X–H. It reacts, with no second one to help it, and energies have no zero-point term. A top is a path's highest saddle, and its barrier counts from the lowest minimum found before it, inside the film. A lowest value is among the few bonds that DFT repeated, and a typical one is a mean over about three near the potential's median. Energies over the free gas include the strain of making room in a cell of fixed volume, which a surface would spare, and which can outweigh the bonds' own energies in a dense film or for a large molecule. At a metal, Y usually ends among several cations, of which M is only one and needn't be the nearest, so a film's different bonds can give much the same products. In a silicate X may have no second Si, so that the reaction there cuts no bridge between two Si. These reactions missed our thin check against measurements: the lowest energies of reaction were about 1.1 eV (530%) too low, the measured ones lay between our lowest and typical ones, and one of three orders was wrong. In small molecules all four functionals put such tops about 0.2 eV (15%) under CCSD(T)'s, so their agreement doesn't bound the error. A typical value is also unsure by about 0.2 eV (11 to 27%), from the choice of bonds. In films with a metal, a harder search moved values by up to 0.4 eV (about half their size), and a large molecule's typical ones by far more."], "members": [{"member": "Si–CH₃", "r²SCAN+rVV10": -0.15, "r²SCAN": -0.32, "rev-vdW-DF2": -0.18, "PBE0-D3(BJ)": -0.2}, {"member": "Si–O", "r²SCAN+rVV10": 0.84, "r²SCAN": 0.93, "rev-vdW-DF2": 0.8, "PBE0-D3(BJ)": 0.76}], "agreement": {"margin": 0.1, "all methods": {"on_each_member's_sign": {"agree": 2, "disagree": 0}, "on_each_pair's_order": {"agree": 1, "disagree": 0}}, "r²SCAN against r²SCAN+rVV10": {"on_each_member's_sign": {"agree": 2, "disagree": 0}, "on_each_pair's_order": {"agree": 1, "disagree": 0}, "mean_difference": -0.04, "mean_absolute_difference_as_percent_of_the_mean_size": 26.3, "mean_absolute_difference_in_changes_between_members_as_percent_of_their_mean_size": 26.3}, "rev-vdW-DF2 against r²SCAN+rVV10": {"on_each_member's_sign": {"agree": 2, "disagree": 0}, "on_each_pair's_order": {"agree": 1, "disagree": 0}, "mean_difference": -0.035, "mean_absolute_difference_as_percent_of_the_mean_size": 7.1, "mean_absolute_difference_in_changes_between_members_as_percent_of_their_mean_size": 1.0}, "PBE0-D3(BJ) against r²SCAN+rVV10": {"on_each_member's_sign": {"agree": 2, "disagree": 0}, "on_each_pair's_order": {"agree": 1, "disagree": 0}, "mean_difference": -0.065, "mean_absolute_difference_as_percent_of_the_mean_size": 13.1, "mean_absolute_difference_in_changes_between_members_as_percent_of_their_mean_size": 3.0}}}, {"quantity": "a typical top over the free gas, in eV", "methods_and_checks": ["Plane-wave PAW DFT in VASP 6.6.1, at Γ, in periodic amorphous cells with no surface, which a learned potential quenched or annealed and DFT relaxed. The learned potential PET-MAD searched the bonds, and r²SCAN+rVV10 repeated a few. The other methods are single points at its structures. A molecule H–Y splits across a bond M–X, to give M–Y and X–H. It reacts, with no second one to help it, and energies have no zero-point term. A top is a path's highest saddle, and its barrier counts from the lowest minimum found before it, inside the film. A lowest value is among the few bonds that DFT repeated, and a typical one is a mean over about three near the potential's median. Energies over the free gas include the strain of making room in a cell of fixed volume, which a surface would spare, and which can outweigh the bonds' own energies in a dense film or for a large molecule. At a metal, Y usually ends among several cations, of which M is only one and needn't be the nearest, so a film's different bonds can give much the same products. In a silicate X may have no second Si, so that the reaction there cuts no bridge between two Si. These reactions missed our thin check against measurements: the lowest energies of reaction were about 1.1 eV (530%) too low, the measured ones lay between our lowest and typical ones, and one of three orders was wrong. In small molecules all four functionals put such tops about 0.2 eV (15%) under CCSD(T)'s, so their agreement doesn't bound the error. A typical value is also unsure by about 0.2 eV (11 to 27%), from the choice of bonds. In films with a metal, a harder search moved values by up to 0.4 eV (about half their size), and a large molecule's typical ones by far more."], "members": [{"member": "Si–CH₃", "note": "It's over 3 bonds.", "r²SCAN+rVV10": 2.97, "r²SCAN": 3.06, "rev-vdW-DF2": 2.95, "PBE0-D3(BJ)": 2.99}, {"member": "Si–O", "note": "It's over 3 bonds.", "r²SCAN+rVV10": 2.71, "r²SCAN": 2.81, "rev-vdW-DF2": 2.62, "PBE0-D3(BJ)": 2.66}], "agreement": {"margin": 0.1, "all methods": {"on_each_member's_sign": {"agree": 2, "disagree": 0}, "on_each_pair's_order": {"agree": 1, "disagree": 0}}, "r²SCAN against r²SCAN+rVV10": {"on_each_member's_sign": {"agree": 2, "disagree": 0}, "on_each_pair's_order": {"agree": 1, "disagree": 0}, "mean_difference": 0.095, "mean_absolute_difference_as_percent_of_the_mean_size": 3.3, "mean_absolute_difference_in_changes_between_members_as_percent_of_their_mean_size": 3.8}, "rev-vdW-DF2 against r²SCAN+rVV10": {"on_each_member's_sign": {"agree": 2, "disagree": 0}, "on_each_pair's_order": {"agree": 1, "disagree": 0}, "mean_difference": -0.055, "mean_absolute_difference_as_percent_of_the_mean_size": 1.9, "mean_absolute_difference_in_changes_between_members_as_percent_of_their_mean_size": 26.9}, "PBE0-D3(BJ) against r²SCAN+rVV10": {"on_each_member's_sign": {"agree": 2, "disagree": 0}, "on_each_pair's_order": {"agree": 1, "disagree": 0}, "mean_difference": -0.015, "mean_absolute_difference_as_percent_of_the_mean_size": 1.2, "mean_absolute_difference_in_changes_between_members_as_percent_of_their_mean_size": 26.9}}}, {"quantity": "a typical barrier, in eV", "methods_and_checks": ["Plane-wave PAW DFT in VASP 6.6.1, at Γ, in periodic amorphous cells with no surface, which a learned potential quenched or annealed and DFT relaxed. The learned potential PET-MAD searched the bonds, and r²SCAN+rVV10 repeated a few. The other methods are single points at its structures. A molecule H–Y splits across a bond M–X, to give M–Y and X–H. It reacts, with no second one to help it, and energies have no zero-point term. A top is a path's highest saddle, and its barrier counts from the lowest minimum found before it, inside the film. A lowest value is among the few bonds that DFT repeated, and a typical one is a mean over about three near the potential's median. Energies over the free gas include the strain of making room in a cell of fixed volume, which a surface would spare, and which can outweigh the bonds' own energies in a dense film or for a large molecule. At a metal, Y usually ends among several cations, of which M is only one and needn't be the nearest, so a film's different bonds can give much the same products. In a silicate X may have no second Si, so that the reaction there cuts no bridge between two Si. These reactions missed our thin check against measurements: the lowest energies of reaction were about 1.1 eV (530%) too low, the measured ones lay between our lowest and typical ones, and one of three orders was wrong. In small molecules all four functionals put such tops about 0.2 eV (15%) under CCSD(T)'s, so their agreement doesn't bound the error. A typical value is also unsure by about 0.2 eV (11 to 27%), from the choice of bonds. In films with a metal, a harder search moved values by up to 0.4 eV (about half their size), and a large molecule's typical ones by far more."], "members": [{"member": "Si–CH₃", "note": "It's over 3 bonds.", "r²SCAN+rVV10": 3.05, "r²SCAN": 3.07, "rev-vdW-DF2": 3.05, "PBE0-D3(BJ)": 3.1}, {"member": "Si–O", "note": "It's over 3 bonds.", "r²SCAN+rVV10": 2.79, "r²SCAN": 2.81, "rev-vdW-DF2": 2.71, "PBE0-D3(BJ)": 2.76}], "agreement": {"margin": 0.1, "all methods": {"on_each_member's_sign": {"agree": 2, "disagree": 0}, "on_each_pair's_order": {"agree": 1, "disagree": 0}}, "r²SCAN against r²SCAN+rVV10": {"on_each_member's_sign": {"agree": 2, "disagree": 0}, "on_each_pair's_order": {"agree": 1, "disagree": 0}, "mean_difference": 0.02, "mean_absolute_difference_as_percent_of_the_mean_size": 0.7, "mean_absolute_difference_in_changes_between_members_as_percent_of_their_mean_size": 0.0}, "rev-vdW-DF2 against r²SCAN+rVV10": {"on_each_member's_sign": {"agree": 2, "disagree": 0}, "on_each_pair's_order": {"agree": 1, "disagree": 0}, "mean_difference": -0.04, "mean_absolute_difference_as_percent_of_the_mean_size": 1.4, "mean_absolute_difference_in_changes_between_members_as_percent_of_their_mean_size": 30.8}, "PBE0-D3(BJ) against r²SCAN+rVV10": {"on_each_member's_sign": {"agree": 2, "disagree": 0}, "on_each_pair's_order": {"agree": 1, "disagree": 0}, "mean_difference": 0.01, "mean_absolute_difference_as_percent_of_the_mean_size": 1.4, "mean_absolute_difference_in_changes_between_members_as_percent_of_their_mean_size": 30.8}}}, {"quantity": "a typical energy of reaction, in eV", "methods_and_checks": ["Plane-wave PAW DFT in VASP 6.6.1, at Γ, in periodic amorphous cells with no surface, which a learned potential quenched or annealed and DFT relaxed. The learned potential PET-MAD searched the bonds, and r²SCAN+rVV10 repeated a few. The other methods are single points at its structures. A molecule H–Y splits across a bond M–X, to give M–Y and X–H. It reacts, with no second one to help it, and energies have no zero-point term. A top is a path's highest saddle, and its barrier counts from the lowest minimum found before it, inside the film. A lowest value is among the few bonds that DFT repeated, and a typical one is a mean over about three near the potential's median. Energies over the free gas include the strain of making room in a cell of fixed volume, which a surface would spare, and which can outweigh the bonds' own energies in a dense film or for a large molecule. At a metal, Y usually ends among several cations, of which M is only one and needn't be the nearest, so a film's different bonds can give much the same products. In a silicate X may have no second Si, so that the reaction there cuts no bridge between two Si. These reactions missed our thin check against measurements: the lowest energies of reaction were about 1.1 eV (530%) too low, the measured ones lay between our lowest and typical ones, and one of three orders was wrong. In small molecules all four functionals put such tops about 0.2 eV (15%) under CCSD(T)'s, so their agreement doesn't bound the error. A typical value is also unsure by about 0.2 eV (11 to 27%), from the choice of bonds. In films with a metal, a harder search moved values by up to 0.4 eV (about half their size), and a large molecule's typical ones by far more."], "members": [{"member": "Si–CH₃", "note": "It's over 3 bonds.", "r²SCAN+rVV10": -0.02, "r²SCAN": -0.17, "rev-vdW-DF2": -0.03, "PBE0-D3(BJ)": -0.06}, {"member": "Si–O", "note": "It's over 3 bonds.", "r²SCAN+rVV10": 1.21, "r²SCAN": 1.3, "rev-vdW-DF2": 1.15, "PBE0-D3(BJ)": 1.11}], "agreement": {"margin": 0.1, "all methods": {"on_each_member's_sign": {"agree": 1, "disagree": 0, "too_close_to_tell": 1}, "on_each_pair's_order": {"agree": 1, "disagree": 0}}, "r²SCAN against r²SCAN+rVV10": {"on_each_member's_sign": {"agree": 1, "disagree": 0, "too_close_to_tell": 1}, "on_each_pair's_order": {"agree": 1, "disagree": 0}, "mean_difference": -0.03, "mean_absolute_difference_as_percent_of_the_mean_size": 19.5, "mean_absolute_difference_in_changes_between_members_as_percent_of_their_mean_size": 19.5}, "rev-vdW-DF2 against r²SCAN+rVV10": {"on_each_member's_sign": {"agree": 1, "disagree": 0, "too_close_to_tell": 1}, "on_each_pair's_order": {"agree": 1, "disagree": 0}, "mean_difference": -0.035, "mean_absolute_difference_as_percent_of_the_mean_size": 5.7, "mean_absolute_difference_in_changes_between_members_as_percent_of_their_mean_size": 4.1}, "PBE0-D3(BJ) against r²SCAN+rVV10": {"on_each_member's_sign": {"agree": 1, "disagree": 0, "too_close_to_tell": 1}, "on_each_pair's_order": {"agree": 1, "disagree": 0}, "mean_difference": -0.07, "mean_absolute_difference_as_percent_of_the_mean_size": 11.4, "mean_absolute_difference_in_changes_between_members_as_percent_of_their_mean_size": 4.9}}}]}